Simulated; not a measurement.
{"formula": "C15H8Cl2Fe2O7", "space_group": "P-1", "property": "relaxed structure and formation energy", "method": {"name": "r²SCAN+rVV10", "program": "dft", "known_error": "On molecular and organic crystals with hydrogen in our tests, none with a Hubbard U, it put 14 formation energies 0.1 eV per atom below their measured enthalpies, and made volumes 5% too small, on average. Its competing phases and elements may have used any of our builds. Put on one zero, their energies agreed within 0.13 meV per atom in nine of ten, but about one magnetic run in fifty ended in another state."}, "notes": ["The hull is built from a list of measured and predicted phases of these elements, in the same method. Most of those were relaxed by a learned potential and then loosely by DFT, which in a few left the potential's cell as it was.", "In our tests the cohesive energies of 22 transition metals missed by 0.4 eV per atom on average, and a compound carries its elements' errors in proportion.", "The formation energy leaves out zero-point energy, which matters with so much hydrogen.", "The cohesive energy is relative to free atoms, and not to free molecules.", "An organic compound can lie far above the hull and still keep, since its bonds change only over high barriers.", "The groups are judged by their atoms' distances, and leave out bonds to metals.", "A label such as Fe1 counts that element's sites, in the structure's order.", "Our list of phases has no other structure of this formula, so none was compared.", "In a crystal of molecules, the gap in r²SCAN+rVV10 was typically 35 to 45% narrower than by G₀W₀ in our tests."], "values": {"formation_energy_eV_per_atom": -0.324, "energy_above_hull_meV_per_atom": 381, "cohesive_energy_eV_per_atom": 5.23, "band_gap_eV": 2.63, "gap_is_direct": false, "least_direct_gap_eV": 2.66, "density_g_per_cm3": 1.96, "volume_Å3_per_atom": 12.03, "magnetic_order": "none", "covalent_groups_of_non_metals_per_formula_unit": {"C9H8Cl2O": 1, "CO": 6}, "dimensions_of_bonding": 0, "is_polar": false, "nearest_neighbours_Å": {"H–C": 1.08, "C–O": 1.14, "C–C": 1.42, "C–Cl": 1.74, "Fe–C": 1.76}, "neighbours": {"Fe1 and Fe2": "7 C (3 at 1.76 to 1.78 and 4 at 2.05 to 2.11 Å)", "H1, H2, H3, H4, H5, H6, H7 and H8": "1 C at 1.08 Å", "C1 and C9": "3 C at 1.42 to 1.50 Å and 1 Fe at 2.05 to 2.06 Å", "C2, C4, C11 and C12": "2 H at 1.08 Å (115° apart), 1 C at 1.42 to 1.44 Å and 1 Fe at 2.06 to 2.11 Å (C–C–Fe 68 to 69°)", "C3 and C7": "2 C at 1.42 Å (118 to 119° apart), 1 Cl at 1.74 to 1.75 Å and 1 Fe at 2.05 to 2.06 Å", "C5, C6, C8, C13, C14 and C15": "1 O at 1.14 to 1.15 Å and 1 Fe at 1.76 to 1.78 Å (O–C–Fe 176 to 179°)", "C10": "1 O at 1.21 Å and 2 C at 1.50 Å", "O1, O2, O3, O4, O5, O6 and O7": "1 C at 1.14 to 1.21 Å", "Cl1 and Cl2": "1 C at 1.74 to 1.75 Å"}, "lowest_mixture_of_other_formulas": [{"formula": "FeCl2·4H2O", "space_group": "P2_1/c", "share_of_atoms": 0.441, "formation_energy_eV_per_atom": -1.102, "structure_is_from": "Alexandria"}, {"formula": "C", "share_of_atoms": 0.419}, {"formula": "Fe2O3", "space_group": "R-3c", "share_of_atoms": 0.073, "formation_energy_eV_per_atom": -1.735, "structure_is_from": "the Materials Project"}, {"formula": "CO2", "space_group": "Pa-3", "share_of_atoms": 0.066, "formation_energy_eV_per_atom": -1.384, "structure_is_from": "the Materials Project"}], "energy_above_that_mixture_meV_per_atom": 381}, "structure": {"cell": {"a": 7.289, "b": 10.361, "c": 11.884, "alpha": 106.3, "beta": 107.64, "gamma": 89.44}, "sites": [["Fe", "2i", 0.0359, 0.4493, 0.2597], ["Fe", "2i", 0.3739, 0.0949, 0.7754], ["H", "2i", 0.0403, 0.2664, 0.0545], ["H", "2i", 0.0413, 0.2207, 0.6853], ["H", "2i", 0.1079, 0.0942, 0.5654], ["H", "2i", 0.2125, 0.7141, 0.955], ["H", "2i", 0.2716, 0.9352, 0.545], ["H", "2i", 0.3047, 0.3134, 0.1785], ["H", "2i", 0.4202, 0.3894, 0.3433], ["H", "2i", 0.4367, 0.8453, 0.6394], ["C", "2i", 0.0405, 0.7535, 0.7883], ["C", "2i", 0.0653, 0.711, 0.8969], ["C", "2i", 0.087, 0.0284, 0.7186], ["C", "2i", 0.1068, 0.127, 0.66], ["C", "2i", 0.1081, 0.5425, 0.1748], ["C", "2i", 0.1368, 0.5503, 0.4144], ["C", "2i", 0.1486, 0.2778, 0.2973], ["C", "2i", 0.1989, 0.4974, 0.7472], ["C", "2i", 0.201, 0.9169, 0.7061], ["C", "2i", 0.2154, 0.8114, 0.7724], ["C", "2i", 0.2882, 0.3465, 0.2694], ["C", "2i", 0.3279, 0.9172, 0.6343], ["C", "2i", 0.3555, 0.237, 0.8956], ["C", "2i", 0.4415, 0.9639, 0.1193], ["C", "2i", 0.4917, 0.8357, 0.2977], ["O", "2i", 0.158, 0.5978, 0.1169], ["O", "2i", 0.2082, 0.6112, 0.5156], ["O", "2i", 0.3225, -0.0003, 0.0492], ["O", "2i", 0.3487, 0.4612, 0.7504], ["O", "2i", 0.3362, 0.3293, 0.9699], ["O", "2i", 0.3724, 0.7733, 0.8151], ["O", "2i", 0.4098, 0.7966, 0.3516], ["Cl", "2i", 0.0536, 0.9469, 0.1838], ["Cl", "2i", 0.2064, 0.2498, 0.4417]], "relaxed_in": "r²SCAN+rVV10", "before_relaxation": {"source": "a measured one from the Crystallography Open Database", "space_group": "P-1", "cell": {"a": 7.453, "b": 10.558, "c": 12.204, "alpha": 105.43, "beta": 107.76, "gamma": 90.02}, "sites": [["Fe", "2i", 0.0473, 0.4412, 0.2569], ["Fe", "2i", 0.3718, 0.09, 0.7722], ["H", "2i", 0.039, 0.262, 0.059], ["H", "2i", 0.049, 0.214, 0.684], ["H", "2i", 0.112, 0.103, 0.584], ["H", "2i", 0.185, 0.717, 0.94], ["H", "2i", 0.27, 0.93, 0.557], ["H", "2i", 0.302, 0.313, 0.188], ["H", "2i", 0.399, 0.381, 0.347], ["H", "2i", 0.411, 0.844, 0.636], ["C", "2i", 0.0334, 0.7575, 0.7879], ["C", "2i", 0.051, 0.7179, 0.895], ["C", "2i", 0.089, 0.0287, 0.7211], ["C", "2i", 0.1106, 0.1259, 0.663], ["C", "2i", 0.1217, 0.5355, 0.1733], ["C", "2i", 0.1449, 0.5434, 0.4084], ["C", "2i", 0.1504, 0.2726, 0.2967], ["C", "2i", 0.1852, 0.5042, 0.7503], ["C", "2i", 0.196, 0.9181, 0.7071], ["C", "2i", 0.2067, 0.8133, 0.7729], ["C", "2i", 0.2915, 0.3375, 0.2701], ["C", "2i", 0.3186, 0.9154, 0.6352], ["C", "2i", 0.361, 0.2298, 0.8926], ["C", "2i", 0.4451, 0.971, 0.1268], ["C", "2i", 0.4944, 0.8384, 0.3005], ["O", "2i", 0.1724, 0.5913, 0.1177], ["O", "2i", 0.2104, 0.6049, 0.5056], ["O", "2i", 0.3285, 0.0073, 0.059], ["O", "2i", 0.33, 0.4669, 0.7532], ["O", "2i", 0.3492, 0.3181, 0.9688], ["O", "2i", 0.3574, 0.7731, 0.8125], ["O", "2i", 0.4129, 0.7983, 0.352], ["Cl", "2i", 0.0444, 0.9448, 0.1815], ["Cl", "2i", 0.1983, 0.2456, 0.4378]]}}, "measured": ["Measured at 200 K: a = 7.453 Å, b = 10.558 Å, c = 12.204 Å, α = 105.43°, β = 107.76° and γ = 90.02° (Mackay et al., Journal of the American Chemical Society, 2015; COD 4129515). The relaxed volume is 6.8% smaller. In the measured cell, the relaxed fractional coordinates put every atom but H within 0.17 Å of its measured place, and every H within 0.24 Å. A measured place of H is often rough, above all where it was found with X-rays, which hardly see H and put it too near the atom that it is bonded to."], "notes_on_the_results": {"notes": ["DFT reaches this structure both by itself and after a learned potential has taken the relaxation's first steps. No distortion of lower symmetry was looked for, except any that an order of spins or orbitals brings, so the crystal may be unstable against one.", "Its volume ends 7% smaller than in the measured structure from which it began. The calculation leaves out thermal and zero-point expansion.", "The strongest bonds, judged by their lengths, form separate Fe₂H₈C₁₅O₇Cl₂ groups, and the shortest contact between those is H–H at 2.36 Å. Between atoms other than H it is O–Cl at 3.02 Å.", "The formation energy is relative to ferromagnetic bcc Fe, H₂ molecules, graphite, O₂ molecules and Cl₂ molecules.", "No moments survive from a start with parallel spins.", "The band gap is indirect, from the zone-boundary point k = (0, 0.5, −0.5) to Γ. The least direct gap lies at the zone-boundary point k = (0, 0.5, −0.5). Here k is in the reciprocal axes of the conventional cell."]}, "run_times": {"relaxation_and_ground_state": ["The learned potential PET-OMat, first guess at the structure, which DFT may not use (68 atoms): 52 s on 4 vCPUs (AMD EPYC).", "r²SCAN+rVV10 single point, 2 runs (68 atoms, 12 k-points, spin-polarised): 23 s each on 16 vCPUs (Intel Xeon).", "r²SCAN+rVV10 relaxation, 4 runs (68 atoms): from 27 s (18 k-points, 2 steps) to 75 s (60 k-points, 2 steps) on 16 vCPUs (Intel Xeon), summing to 3.8 min.", "r²SCAN+rVV10 single point with band energies, 2 runs (68 atoms, 18 k-points): 26 s (bands at 29 k-points) and 56 s (bands at 64 k-points) on 16 vCPUs (Intel Xeon).", "Together these used 98 vCPU-minutes."]}}